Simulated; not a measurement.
{"material": "amorphous SiO₂/largely crystalline HfO₂ with an oxide layer of 75% Dy and 25% Sn", "family": "dipole layers between amorphous silica and largely crystalline hafnia", "design": {"dopant": "Dy", "codopant": "Sn", "share": 25}, "added_cations_1e14_per_cm2": {"Dy": 5.44, "Sn": 1.81}, "method": "Learned potentials made this structure. NEP89 quenched the two films, and PET-MAD relaxed them, and then, with every mass set to 25 u, melted the middle of the stack at 5000 K, held it at 3200 K for 4.5 ps, cooled it to 1400 K in 9 ps and then to 100 K, and relaxed it. r²SCAN in our DFT code at 500 eV (PAW, Γ point, dipole correction) then relaxed it for up to 12 steps, towards 0.12 eV/Å. Atoms tagged 0 stayed where the potentials put them, and those tagged 2 moved as one body. The undoped stacks' and crystalline oxides' values were calculated beforehand in our DFT code, with the same PAW files. A threshold shift is the vacuum step of a blank, which is the same stack with a layer of HfO₂, less this stack's. The learned potential is poor for open 4f shells, so it melted Y in place of Dy, and only the DFT relaxation tells the two apart. There Dy is trivalent, with its 4f electrons held in the core, so their levels are left out of the gap.", "check_against_measurements": "This method missed its check: for six elements, differences between mean shifts were 0.32 V off, where 0.25 was allowed and predicting no change gives 0.44. That supports a large change's direction, and not its size. The other quantities are unchecked. Measured with Dy alone, in other stacks: about −0.25 V from a 1 nm cap, of which an unknown share reached the interface (Van Elshocht et al., Journal of Vacuum Science and Technology B 27, 209, 2009). No measured shift was compared for Sn.", "limits": "There is no silicon channel, gate metal or fixed charge, and the layer was put at the interface by hand. The potentials have no explicit long-range electrostatics. PET-MAD's energies favour large dipoles more than r²SCAN's do, so it probably exaggerates differences between layers. The slab's free faces can set its gap. The melt's height is fixed by an assumed volume for each oxide, which the added thickness mostly repeats.", "note": "This is one small glass. Its step scatters from glass to glass by 0.6 to 1.2 V, depending on the layer, so only the mean of many is a prediction. A state's shares are as our DFT code divides it among the atoms, and another division would give other shares.", "caution": "Some of these results are doubtful; see the notes after them.", "zero_of_the_shifts": "The blank only adds HfO₂ to HfO₂, which should shift nothing, yet its vacuum step lies 0.26 ± 0.05 V from that of the stack with no layer, for an unknown cause. So the zero of these shifts is unsure by about that much, and those from the blank were mostly more negative than the measured ones. This layer's mean shift is negative from the blank and positive from the stack with no layer, so the calculation doesn't show which way it moves a threshold.", "threshold_shift_of_all_cells_V": {"mean": -0.245, "standard_error": 0.073, "cells": 123, "mean_from_the_stack_with_no_layer": 0.01}, "r2SCAN": {"vacuum_step_hafnia_less_silica_eV": -1.902, "slab_gap_eV": 3.8, "highest_filled_state_shares": {"O": 0.95, "Si": 0.03, "Hf": 0.0, "Dy": 0.02, "Sn": 0.0}, "lowest_empty_state_shares": {"O": 0.55, "Si": 0.02, "Hf": 0.17, "Dy": 0.04, "Sn": 0.23}, "threshold_shift_V": 0.284, "largest_force_left_eV_per_angstrom": 0.147, "dopants": {"Dy": {"effective_coordination_number": 5.05, "oxygen_bond_angstrom": 2.224, "share_of_its_oxygens_on_Si": 0.39, "share_of_its_oxygens_on_Hf": 0.43}, "Sn": {"effective_coordination_number": 5.26, "oxygen_bond_angstrom": 2.055, "share_of_its_oxygens_on_Si": 0.25, "share_of_its_oxygens_on_Hf": 0.67}}, "Si_O_Si_bridges": 43, "oxygens_on_one_Si": 10, "O_O_bonds": 0}, "structure_from_the_learned_potentials": {"cell_angstrom": [10.5, 10.5, 30.0], "elements": "O O O O O O Si Si O Si Si O Si Si O O O Si O O O O O Si O Si O O O O O O Si O O Si Si Si O Si O O O O Si O O O Si O O Si Si Si O Si O O O Si O Si O O O Si O O O Si O O O Hf O Hf O O Hf O O O O O Hf Hf O O O O O O Hf O Hf O O O O Hf O O O O O O Hf Hf Hf Hf O O Hf O O O Hf Hf O O O Hf O O O Hf Hf Hf O Hf O O O Hf Hf O O Hf O O O O O Hf O O O Dy O Sn Dy O Sn O O O O Dy O O Dy O Dy O Dy", "tags": "010010110101110000001111100001100101110110010101000011100010001111111111211221122212122212112112111122211112121122222122212122222121121112112111111111111111111111111", "positions_angstrom": [[6.141, 8.973, 7.693], [0.975, 4.233, 15.003], [9.391, 1.949, 9.453], [10.166, 5.298, 6.647], [0.826, 7.696, 10.272], [6.963, 2.756, 8.805], [8.354, 3.228, 9.584], [3.835, 9.744, 13.627], [1.742, 6.793, 5.875], [4.734, 9.971, 10.896], [8.683, 5.002, 7.253], [8.72, 0.294, 11.463], [8.544, 4.987, 12.119], [2.474, 8.685, 15.901], [5.403, 3.307, 6.847], [3.148, 7.397, 8.052], [1.824, 9.548, 8.376], [3.17, 6.574, 6.647], [3.683, 3.306, 8.825], [4.172, 9.455, 9.442], [6.265, 9.505, 11.331], [8.916, 3.05, 15.382], [9.426, 6.169, 11.427], [4.348, 4.438, 9.949], [5.444, 4.017, 11.013], [0.199, 6.823, 6.397], [8.494, 9.266, 6.969], [4.538, 7.1, 5.918], [6.724, 8.22, 5.398], [4.767, 1.122, 11.215], [5.434, 3.114, 13.303], [7.877, 6.436, 7.031], [0.592, 8.653, 8.963], [3.052, 5.055, 10.645], [10.077, 9.801, 9.446], [9.037, 0.414, 9.889], [0.308, 7.08, 11.706], [7.434, 10.216, 12.27], [7.638, 0.006, 9.207], [5.569, 4.56, 12.544], [6.298, 5.292, 16.687], [3.407, 5.007, 6.898], [8.854, 4.558, 8.826], [2.321, 3.642, 12.871], [5.357, 8.448, 6.336], [9.422, 4.609, 13.407], [4.016, 9.436, 6.678], [4.992, 8.946, 14.358], [8.147, 7.855, 6.187], [7.968, 3.675, 6.567], [6.979, 1.038, 6.86], [7.304, 10.127, 7.68], [5.233, 1.596, 12.728], [2.737, 5.1, 12.244], [6.7, 0.984, 12.987], [4.506, 4.257, 7.814], [0.11, 7.644, 7.799], [5.345, 5.358, 8.728], [8.021, 9.445, 13.543], [3.329, 9.028, 8.126], [9.567, 7.525, 5.419], [6.842, 2.643, 7.195], [8.296, 3.699, 11.136], [1.733, 1.758, 14.939], [4.186, 0.875, 13.767], [9.788, 4.288, 14.937], [1.518, 6.134, 12.365], [3.381, 7.333, 16.047], [6.998, 5.319, 12.665], [2.217, 3.231, 14.474], [0.023, 8.19, 12.79], [3.704, 9.404, 12.039], [10.252, 3.565, 24.601], [3.102, 9.384, 19.185], [10.207, 7.859, 20.745], [10.25, 10.255, 23.075], [5.001, 9.137, 22.788], [6.931, 5.259, 21.013], [4.727, 6.78, 20.543], [5.0, 6.415, 22.589], [5.001, 3.885, 22.779], [6.748, 3.566, 24.598], [5.334, 2.824, 18.673], [8.5, 9.14, 22.782], [5.11, 1.311, 20.44], [6.75, 5.004, 23.069], [10.253, 6.371, 24.54], [10.248, 1.122, 24.552], [5.034, 10.358, 18.979], [1.499, 9.135, 22.784], [8.563, 8.452, 15.85], [3.151, 5.345, 20.75], [1.5, 7.663, 24.172], [3.22, 0.08, 20.88], [3.508, 3.894, 19.058], [8.501, 3.89, 22.786], [4.302, 7.758, 18.731], [3.308, 5.152, 17.488], [6.759, 2.547, 20.782], [6.769, 9.222, 19.023], [5.008, 1.164, 22.591], [8.5, 6.418, 22.586], [3.247, 8.811, 24.603], [6.805, 10.468, 20.892], [8.435, 5.352, 18.886], [3.07, 7.936, 20.799], [6.821, 4.07, 19.398], [1.5, 2.416, 24.177], [8.513, 6.661, 20.488], [5.0, 7.664, 24.175], [0.779, 5.709, 18.621], [0.182, 2.758, 17.533], [10.252, 5.002, 23.069], [3.251, 6.368, 24.544], [1.505, 6.412, 22.586], [10.249, 8.812, 24.599], [3.25, 10.249, 23.074], [10.216, 9.327, 19.283], [6.75, 6.372, 24.543], [6.751, 8.813, 24.601], [8.501, 1.17, 22.591], [1.61, 1.666, 20.569], [1.502, 3.883, 22.782], [3.544, 2.533, 20.676], [3.252, 3.563, 24.599], [3.251, 5.001, 23.07], [8.5, 7.668, 24.171], [5.002, 2.418, 24.173], [3.253, 1.121, 24.544], [8.472, 1.387, 20.485], [1.496, 1.163, 22.594], [6.606, 7.755, 20.374], [10.406, 0.181, 16.467], [6.751, 10.255, 23.076], [10.221, 3.957, 19.112], [10.144, 10.487, 20.917], [5.186, 5.35, 19.162], [8.501, 2.417, 24.178], [1.396, 8.257, 18.911], [6.64, 1.069, 16.286], [6.755, 1.123, 24.552], [1.627, 3.421, 19.55], [10.169, 2.507, 20.633], [1.376, 6.68, 20.383], [4.244, 5.465, 12.869], [2.442, 9.411, 14.424], [0.994, 8.008, 15.974], [10.112, 9.178, 14.589], [8.363, 2.794, 18.819], [4.831, 6.52, 17.218], [5.011, 2.636, 16.351], [10.198, 5.293, 20.919], [1.536, 1.288, 16.928], [6.318, 8.171, 17.251], [8.433, 0.076, 18.834], [3.562, 3.676, 15.193], [8.628, 8.036, 18.813], [8.753, 1.616, 16.905], [3.182, 2.234, 17.594], [1.389, 0.395, 18.968], [6.722, 9.556, 15.368], [9.692, 5.567, 15.949], [8.142, 6.699, 16.959], [2.802, 9.836, 17.014], [1.448, 5.91, 16.527]]}, "structure_after_r2SCAN": {"cell_angstrom": [10.5, 10.5, 30.0], "elements": "O O O O O O Si Si O Si Si O Si Si O O O Si O O O O O Si O Si O O O O O O Si O O Si Si Si O Si O O O O Si O O O Si O O Si Si Si O Si O O O Si O Si O O O Si O O O Si O O O Hf O Hf O O Hf O O O O O Hf Hf O O O O O O Hf O Hf O O O O Hf O O O O O O Hf Hf Hf Hf O O Hf O O O Hf Hf O O O Hf O O O Hf Hf Hf O Hf O O O Hf Hf O O Hf O O O O O Hf O O O Dy O Sn Dy O Sn O O O O Dy O O Dy O Dy O Dy", "tags": "010010110101110000001111100001100101110110010101000011100010001111111111211221122212122212112112111122211112121122222122212122222121121112112111111111111111111111111", "positions_angstrom": [[6.141, 8.973, 7.693], [0.795, 4.123, 15.216], [9.391, 1.949, 9.453], [10.166, 5.298, 6.647], [0.784, 7.678, 10.273], [6.963, 2.756, 8.805], [8.351, 3.227, 9.584], [3.698, 9.582, 13.559], [1.742, 6.793, 5.875], [4.607, 10.01, 10.897], [8.683, 5.002, 7.253], [8.692, 0.258, 11.459], [8.51, 4.914, 12.162], [2.149, 8.657, 15.799], [5.403, 3.307, 6.847], [3.148, 7.397, 8.052], [1.824, 9.548, 8.376], [3.17, 6.574, 6.647], [3.683, 3.306, 8.825], [4.172, 9.455, 9.442], [6.143, 9.607, 11.336], [8.763, 2.77, 15.204], [9.386, 6.092, 11.45], [4.318, 4.421, 9.971], [5.457, 4.071, 11.019], [0.199, 6.823, 6.397], [8.494, 9.266, 6.969], [4.538, 7.1, 5.918], [6.724, 8.22, 5.398], [4.525, 1.139, 11.258], [5.141, 3.108, 13.292], [7.877, 6.436, 7.031], [0.592, 8.653, 8.963], [2.996, 4.906, 10.74], [10.077, 9.801, 9.446], [9.038, 0.412, 9.889], [0.243, 7.046, 11.695], [7.323, 10.354, 12.218], [7.638, 0.006, 9.207], [5.495, 4.534, 12.581], [5.906, 5.225, 16.96], [3.407, 5.007, 6.898], [8.854, 4.558, 8.826], [2.245, 3.706, 13.121], [5.357, 8.448, 6.336], [9.416, 4.537, 13.436], [4.016, 9.436, 6.678], [4.747, 8.603, 14.216], [8.147, 7.855, 6.187], [7.968, 3.675, 6.567], [6.979, 1.038, 6.86], [7.304, 10.127, 7.68], [5.103, 1.597, 12.734], [2.683, 5.087, 12.335], [6.662, 1.232, 12.749], [4.506, 4.257, 7.814], [0.11, 7.644, 7.799], [5.345, 5.358, 8.728], [7.736, 9.585, 13.553], [3.329, 9.028, 8.126], [9.567, 7.525, 5.419], [6.842, 2.643, 7.195], [8.271, 3.663, 11.141], [1.663, 1.677, 15.102], [4.252, 0.671, 13.836], [9.602, 4.084, 14.967], [1.481, 6.152, 12.377], [2.99, 7.279, 16.019], [6.969, 5.206, 12.774], [2.11, 3.21, 14.695], [-0.134, 8.161, 12.748], [3.545, 9.375, 11.965], [9.635, 3.453, 24.548], [2.535, 9.246, 19.145], [9.639, 7.733, 20.72], [9.633, 10.144, 23.023], [4.383, 9.025, 22.735], [6.316, 5.136, 20.933], [4.153, 6.647, 20.51], [4.382, 6.303, 22.536], [4.384, 3.774, 22.726], [6.131, 3.454, 24.546], [4.709, 2.639, 18.577], [7.883, 9.029, 22.73], [4.515, 1.223, 20.374], [6.133, 4.892, 23.016], [9.636, 6.26, 24.488], [9.631, 1.01, 24.5], [4.452, 10.288, 18.874], [0.882, 9.024, 22.731], [8.212, 8.1, 15.657], [2.539, 5.245, 20.738], [0.882, 7.551, 24.12], [2.608, -0.035, 20.803], [2.884, 3.753, 18.994], [7.884, 3.779, 22.734], [3.853, 7.687, 18.694], [2.687, 5.143, 17.507], [6.151, 2.449, 20.683], [6.185, 9.088, 18.938], [4.391, 1.053, 22.539], [7.883, 6.306, 22.533], [2.63, 8.7, 24.55], [6.191, 10.36, 20.826], [7.887, 5.203, 18.889], [2.499, 7.822, 20.726], [6.2, 3.967, 19.255], [0.883, 2.305, 24.124], [7.919, 6.531, 20.455], [4.382, 7.553, 24.123], [0.145, 5.609, 18.616], [-0.424, 2.598, 17.559], [9.635, 4.89, 23.017], [2.634, 6.257, 24.492], [0.888, 6.301, 22.534], [9.631, 8.701, 24.547], [2.633, 10.138, 23.022], [9.636, 9.181, 19.278], [6.132, 6.26, 24.491], [6.133, 8.702, 24.548], [7.884, 1.058, 22.539], [1.008, 1.553, 20.513], [0.885, 3.772, 22.73], [2.948, 2.433, 20.652], [2.634, 3.451, 24.547], [2.634, 4.89, 23.017], [7.882, 7.556, 24.118], [4.385, 2.306, 24.121], [2.636, 1.009, 24.491], [7.851, 1.264, 20.413], [0.879, 1.051, 22.542], [6.034, 7.642, 20.322], [9.826, 0.092, 16.32], [6.133, 10.144, 23.024], [9.607, 3.831, 19.095], [9.541, 10.37, 20.887], [4.525, 5.18, 19.171], [7.884, 2.306, 24.125], [0.837, 8.106, 18.814], [6.171, 0.666, 16.32], [6.138, 1.011, 24.499], [1.007, 3.36, 19.602], [9.544, 2.372, 20.584], [0.792, 6.539, 20.355], [4.199, 5.488, 12.91], [2.285, 9.394, 14.348], [0.651, 8.052, 15.852], [9.705, 9.092, 14.503], [7.743, 2.656, 18.719], [4.326, 6.362, 17.216], [4.15, 1.634, 16.476], [9.599, 5.171, 20.898], [0.876, 1.17, 16.941], [5.878, 8.023, 17.178], [7.884, -0.073, 18.782], [3.489, 3.428, 15.473], [8.069, 7.888, 18.775], [8.165, 1.516, 16.803], [2.438, 2.034, 17.816], [0.743, 0.219, 18.914], [6.405, 9.245, 15.304], [9.291, 5.28, 16.032], [7.708, 6.506, 16.964], [2.413, 9.824, 16.937], [0.904, 5.995, 16.617]]}, "notes_on_the_results": {"known_limit": "Where our DFT code holds a lanthanide's 4f shell in the core, it uses pslibrary's PAW files with an added f projector. That projector was set by agreement with VASP, so a repeat in VASP isn't wholly independent. "}, "run_times": ["melt and quench of 2 cells with the learned potential PET-MAD, 64 runs (165 atoms): 2,145 to 5,283 s each on 4 vCPUs (AMD EPYC, Intel Xeon).", "r²SCAN relaxation in our DFT code, 126 runs (165 atoms): 118 to 1,327 s each on 16 vCPUs (AMD EPYC, Intel Xeon).", "HSE06 single point in our DFT code, 4 runs (165 atoms): 868 to 1,175 s each on 16 vCPUs (AMD EPYC, Intel Xeon)."]}